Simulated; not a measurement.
{"formula": "BaYCuS3", "space_group": "P2_1/m", "property": "refractive index and optical absorption", "method": {"name": "r²SCAN by independent particles, moved to HSE06's gap, without excitons, local fields, phonons or spin–orbit coupling", "program": "dft", "known_error": "In our tests on 54 crystals with direct gaps over 1.2 eV, it missed the refractive index measured below the gap by 3% on average, while Abbe numbers were about a quarter too high, and absorption near the edge was often only half the measured."}, "notes": ["The onsets share the error of HSE06's gap. In our tests on 80 compounds of Cu or Ag, HSE06 missed the measured gap by 0.35 eV on average, and was usually too narrow.", "The remaining notes are on the crystal's structure and ground state.", "r²SCAN puts Cu's and Ag's filled d levels too high, so such a compound's gap is typically 0.6 to 1.1 eV too narrow, and can close."], "caution": "Some of these results are doubtful; see the notes after them.", "structure": {"cell": {"a": 8.549, "b": 3.998, "c": 8.855, "beta": 105.57}, "sites": [["Ba", "2e", 0.1936, 0.25, 0.2427], ["Y", "2e", 0.6731, 0.25, 0.1632], ["Cu", "2e", 0.083, 0.25, 0.5925], ["S", "2e", 0.1141, 0.25, 0.8621], ["S", "2e", 0.5502, 0.25, 0.8381], ["S", "2e", 0.7966, 0.25, 0.4774]], "relaxed_in": "r²SCAN", "starting_structure": "a calculated one from the Open Quantum Materials Database"}, "values": {"refractive_index_at_long_wavelengths": 2.36, "electronic_permittivity": 5.57, "refractive_index_at_589_nm": 2.51, "refractive_index_at_589_nm_by_polarisation": {"at 25° from a": 2.43, "along b": 2.53, "at 41° from c": 2.57}, "birefringence_at_long_wavelengths": 0.091, "birefringence_at_589_nm": 0.14, "abbe_number": null, "onset_of_direct_absorption_at_1_per_μm_eV": 2.52, "onset_above_band_gap_eV": 0.82, "onset_of_direct_absorption_at_10_per_μm_eV": 3.52, "direct_absorption_at_589_nm_per_μm": 0.3, "efficiency_of_an_ideal_solar_cell_0.5_μm_thick_by_direct_absorption_percent": 10.0}, "ground_state": {"method": "r²SCAN", "program": "dft", "energy_above_hull_meV_per_atom": 35, "magnetic_order": "none"}, "notes_on_the_results": {"notes": ["Every transition is moved up by 0.73 eV, which makes the least direct gap 1.70 eV, as in HSE06. That is also its band gap.", "The transition across r²SCAN's least direct gap, at Γ, is forbidden or nearly so: its Kane energy 2|p|²/m is under 0.01 eV. The first transition at that point whose mean Kane energy is 1 eV or more lies 1.61 eV higher.", "Direct absorption that is under 1 per μm, but can still matter in a thick piece, begins at the least direct gap of 1.70 eV.", "Some polarisation reaches 1 per μm at 2.44 eV, and at 2.73 eV all of them do, a spread of 0.29 eV. The first polarisation lies nearly perpendicular to the ab plane and the last along b, 90° apart.", "Up to 9 eV, the mean ε₂, smoothed by 0.1 eV, has peaks of 4.3 at 3.8 eV and 7.8 at 7.8 eV.", "Light of 589 nm lies above the direct gap, so the index there is the real part of a complex one, which we haven't tested and which can change fast with the wavelength. The mean index rises by 0.1373 from 656 to 486 nm, for an Abbe number of 11.0, which doesn't count, since the crystal absorbs at or near those wavelengths.", "Sunlight (AM1.5G) offers 22.5 mA/cm² above the band gap of 1.70 eV, of which a film 500 nm thick on a mirror, with no reflection at its front, absorbs 7.9. With only the radiative loss of a perfect absorber with that gap, a film's efficiency would be 10.0%.", "The remaining notes are on the crystal's structure and ground state.", "The crystal lies 35 meV per atom above another structure of this formula, one from the Materials Project in space group Cmcm."]}, "run_times": {"this_property": ["HSE06 single point with band energies (12 atoms, 48 k-points, bands at 2 k-points): 21 s on 16 vCPUs (AMD EPYC).", "r²SCAN single point with independent-particle optics (12 atoms, 120 k-points, 132 bands, k·p interpolation between the k-points): 1.7 min on 4 vCPUs (AMD EPYC).", "r²SCAN single point with independent-particle optics (12 atoms, 120 k-points, 1 k-point for the optics, 39 empty bands): 35 s on 4 vCPUs (AMD EPYC).", "Together these used 15 vCPU-minutes."]}}